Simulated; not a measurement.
{"material": "amorphous SiO₂/largely crystalline HfO₂ with an oxide layer of 75% Sc and 25% Zr", "family": "dipole layers between amorphous silica and largely crystalline hafnia", "design": {"dopant": "Sc", "codopant": "Zr", "share": 25}, "added_cations_1e14_per_cm2": {"Sc": 5.44, "Zr": 1.81}, "method": "Learned potentials made this structure. NEP89 quenched the two films, and PET-MAD relaxed them, and then, with every mass set to 25 u, melted the middle of the stack at 5000 K, held it at 3200 K for 4.5 ps, cooled it to 1400 K in 9 ps and then to 100 K, and relaxed it. r²SCAN at 500 eV (PAW, Γ point, dipole correction) then relaxed it for up to 12 steps, towards 0.12 eV/Å. Atoms tagged 0 stayed where the potentials put them, and those tagged 2 moved as one body. The undoped stacks' and crystalline oxides' values were calculated beforehand in the DFT code, with the same PAW files. A threshold shift is the vacuum step of a blank, which is the same stack with a layer of HfO₂, less this stack's.", "check_against_measurements": "This method missed its check: for six elements, differences between mean shifts were 0.32 V off, where 0.25 was allowed and predicting no change gives 0.44. That supports a large change's direction, and not its size. The other quantities are unchecked. Measured with Sc alone, in other stacks: −0.05 V for a whole film of its oxide, with fixed charge taken out (Adachi et al., ECS Transactions 11(4), 157, 2007). No measured shift was compared for Zr.", "limits": "There is no silicon channel, gate metal or fixed charge, and the layer was put at the interface by hand. The potentials have no explicit long-range electrostatics. PET-MAD's energies favour large dipoles more than r²SCAN's do, so it probably exaggerates differences between layers. The slab's free faces can set its gap. The melt's height is fixed by an assumed volume for each oxide, which the added thickness mostly repeats.", "note": "This is one small glass. Its step scatters from glass to glass by 0.6 to 1.2 V, depending on the layer, so only the mean of many is a prediction. A state's shares are as the DFT code divides it among the atoms, and another division would give other shares.", "zero_of_the_shifts": "The blank only adds HfO₂ to HfO₂, which should shift nothing, yet its vacuum step lies 0.26 ± 0.05 V from that of the stack with no layer, for an unknown cause. So the zero of these shifts is unsure by about that much, and those from the blank were mostly more negative than the measured ones. This layer's mean shift is negative from the blank and positive from the stack with no layer, so the calculation doesn't show which way it moves a threshold.", "threshold_shift_of_all_cells_V": {"mean": -0.124, "standard_error": 0.065, "cells": 127, "mean_from_the_stack_with_no_layer": 0.14}, "r2SCAN": {"vacuum_step_hafnia_less_silica_eV": -1.708, "slab_gap_eV": 4.243, "highest_filled_state_shares": {"Si": 0.02, "O": 0.95, "Hf": 0.02, "Sc": 0.01, "Zr": 0.01}, "lowest_empty_state_shares": {"Si": 0.01, "O": 0.26, "Hf": 0.05, "Sc": 0.63, "Zr": 0.04}, "threshold_shift_V": 0.015, "largest_force_left_eV_per_angstrom": 0.047, "dopants": {"Sc": {"effective_coordination_number": 4.52, "oxygen_bond_angstrom": 2.055, "share_of_its_oxygens_on_Si": 0.6, "share_of_its_oxygens_on_Hf": 0.35}, "Zr": {"effective_coordination_number": 5.07, "oxygen_bond_angstrom": 2.045, "share_of_its_oxygens_on_Si": 0.45, "share_of_its_oxygens_on_Hf": 0.36}}, "Si_O_Si_bridges": 40, "oxygens_on_one_Si": 16, "O_O_bonds": 0}, "structure_from_the_learned_potentials": {"cell_angstrom": [10.5, 10.5, 29.0], "elements": "Si O O O O O Si O O O O O Si Si O Si O O O Si O O O Si O Si Si Si O O Si Si O Si Si Si O O O Si Si O Si O O Si O O O O O Si O Si O O O O Si O Si O Si O O O O O O O O O O O O O O O Hf Hf O O O O O Hf Hf Hf Hf O O O O O O O Hf O Hf Hf O Hf O Hf Hf O O O O O Hf O O O O O O Hf O O O Hf O O Hf Hf O Hf O O Hf O Hf Hf O Hf O O O O O O Hf Hf O O Sc Sc O O Sc O Zr Sc O O O Sc O O O Zr O Sc O", "tags": "110111110011111110000100100001110110001000001000001010101010001011100111111222121221212111212211212222212221112112122112121111122212212211122211111111111111111111111", "positions_angstrom": [[0.864, 1.914, 11.634], [1.064, 6.142, 12.434], [5.498, 1.942, 7.928], [3.258, 5.371, 15.962], [10.489, 4.013, 13.988], [3.387, 8.036, 9.919], [2.49, 6.74, 9.556], [3.48, 0.028, 13.784], [8.62, 5.064, 6.828], [3.021, 6.167, 8.134], [2.078, 0.758, 11.591], [8.993, 4.812, 11.794], [4.714, 8.616, 10.588], [9.144, 4.697, 13.417], [3.097, 4.704, 13.264], [5.914, 6.882, 12.842], [8.944, 6.19, 14.056], [2.45, 4.68, 5.925], [6.457, 4.384, 8.157], [3.416, 8.642, 6.389], [3.221, 0.674, 7.568], [8.116, 5.84, 9.471], [1.993, 8.897, 7.185], [6.089, 3.212, 7.106], [4.887, 7.739, 11.931], [8.752, 9.887, 7.45], [2.376, 6.126, 6.62], [6.188, 8.374, 7.94], [5.011, 3.895, 6.102], [3.778, 1.787, 10.006], [2.048, 4.908, 12.031], [3.702, 0.998, 11.388], [9.232, 0.253, 6.151], [8.131, 6.03, 11.091], [1.237, 7.325, 13.539], [0.744, 7.982, 7.712], [3.233, 3.182, 7.921], [9.786, 8.64, 7.623], [1.03, 7.422, 9.236], [7.53, 5.58, 7.944], [8.826, 3.444, 6.729], [0.48, 1.343, 7.768], [0.002, 1.269, 6.209], [3.533, 9.895, 5.359], [2.646, 5.532, 10.632], [3.462, 3.5, 6.321], [7.404, 2.807, 6.258], [4.726, 8.61, 7.322], [8.807, 0.345, 8.77], [3.287, 2.171, 5.415], [4.984, 6.29, 14.062], [3.953, 1.818, 8.47], [0.232, 1.345, 13.039], [2.821, 0.724, 5.962], [1.45, 3.428, 11.676], [9.991, 2.781, 5.802], [4.304, 2.074, 12.404], [9.069, 2.975, 8.271], [3.994, 5.064, 14.589], [6.768, 6.92, 7.522], [9.789, 1.638, 8.828], [0.836, 6.633, 6.782], [7.208, 0.416, 15.495], [7.237, 9.408, 7.276], [4.504, 10.12, 11.141], [10.391, 1.792, 10.336], [8.595, 7.482, 11.588], [3.229, 7.18, 5.708], [1.272, 0.677, 5.448], [6.655, 5.826, 11.882], [8.078, 3.591, 14.087], [5.975, 8.534, 9.558], [1.049, 5.432, 19.629], [9.022, 5.424, 19.992], [2.836, 2.082, 15.513], [10.068, 5.376, 23.592], [2.011, 5.381, 23.631], [7.579, 3.633, 21.823], [2.018, 2.111, 17.308], [0.863, 0.126, 23.212], [6.069, 9.244, 19.365], [10.105, 3.625, 21.635], [2.012, 8.875, 23.631], [3.657, 8.864, 20.02], [4.812, 5.387, 23.573], [10.27, 0.134, 19.593], [3.443, 8.88, 22.097], [10.46, 3.704, 19.457], [2.495, 5.363, 17.922], [6.451, 7.1, 18.085], [4.814, 1.887, 23.575], [0.867, 9.07, 18.928], [10.105, 7.127, 21.635], [4.854, 7.132, 21.614], [8.899, 1.808, 20.012], [6.124, 5.304, 19.809], [8.696, 5.383, 22.119], [0.975, 6.883, 17.53], [8.695, 1.883, 22.119], [0.863, 7.128, 23.214], [7.581, 7.135, 21.824], [6.104, 0.135, 23.207], [4.812, 8.884, 23.571], [2.508, 8.832, 17.294], [0.864, 3.627, 23.214], [2.325, 0.127, 21.813], [4.853, 3.63, 21.618], [3.688, 1.927, 20.071], [2.621, 8.178, 13.509], [3.675, 5.339, 19.806], [6.105, 3.634, 23.206], [8.901, 3.635, 18.208], [8.045, 5.37, 16.394], [7.252, 5.385, 23.636], [0.864, 1.779, 19.135], [2.327, 3.63, 21.816], [10.068, 8.883, 23.591], [7.595, 8.777, 18.242], [3.095, 0.23, 17.955], [2.014, 1.876, 23.631], [6.972, 9.82, 16.642], [6.105, 7.135, 23.203], [3.509, 3.472, 17.964], [0.21, 1.56, 16.204], [4.928, 7.14, 19.486], [7.622, 5.398, 18.467], [1.316, 9.592, 15.787], [3.444, 1.88, 22.099], [7.255, 1.886, 23.641], [7.577, 0.136, 21.825], [4.909, 3.579, 19.423], [7.252, 8.886, 23.637], [3.443, 5.382, 22.099], [4.524, 0.157, 19.504], [2.324, 7.13, 21.812], [8.695, 8.886, 22.118], [8.94, 8.876, 19.964], [4.009, 8.806, 16.056], [3.505, 7.182, 18.074], [4.852, 0.133, 21.618], [10.072, 1.877, 23.588], [10.103, 0.123, 21.632], [10.471, 7.168, 19.437], [7.749, 1.996, 18.306], [8.959, 0.14, 17.999], [5.073, 3.798, 14.809], [9.79, 2.278, 14.584], [6.915, 3.91, 15.722], [6.41, 3.742, 17.824], [8.642, 0.27, 14.706], [1.587, 10.077, 13.699], [9.168, 8.316, 15.684], [4.357, 1.796, 14.346], [4.494, 8.855, 14.261], [5.897, 0.468, 14.577], [8.984, 7.114, 18.071], [6.648, 8.09, 13.661], [8.695, 8.113, 13.456], [1.017, 3.897, 17.608], [7.415, 1.904, 16.221], [6.034, 1.633, 19.203], [9.822, 6.536, 16.094], [0.206, 8.594, 13.232], [9.962, 10.134, 16.2], [0.952, 6.673, 14.964]]}, "structure_after_r2SCAN": {"cell_angstrom": [10.5, 10.5, 29.0], "elements": "Si O O O O O Si O O O O O Si Si O Si O O O Si O O O Si O Si Si Si O O Si Si O Si Si Si O O O Si Si O Si O O Si O O O O O Si O Si O O O O Si O Si O Si O O O O O O O O O O O O O O O Hf Hf O O O O O Hf Hf Hf Hf O O O O O O O Hf O Hf Hf O Hf O Hf Hf O O O O O Hf O O O O O O Hf O O O Hf O O Hf Hf O Hf O O Hf O Hf Hf O Hf O O O O O O Hf Hf O O Sc Sc O O Sc O Zr Sc O O O Sc O O O Zr O Sc O", "tags": "110111110011111110000100100001110110001000001000001010101010001011100111111222121221212111212211212222212221112112122112121111122212212211122211111111111111111111111", "positions_angstrom": [[0.871, 1.926, 11.606], [1.048, 6.141, 12.369], [5.498, 1.942, 7.928], [3.246, 5.365, 15.87], [10.484, 4.037, 13.99], [3.381, 8.057, 9.905], [2.492, 6.755, 9.545], [3.488, 0.034, 13.662], [8.62, 5.064, 6.828], [3.021, 6.167, 8.134], [2.081, 0.771, 11.558], [9.052, 4.832, 11.736], [4.717, 8.613, 10.573], [9.162, 4.72, 13.357], [3.093, 4.708, 13.2], [5.942, 6.856, 12.795], [8.957, 6.22, 13.971], [2.45, 4.68, 5.925], [6.457, 4.384, 8.157], [3.416, 8.642, 6.389], [3.221, 0.674, 7.568], [8.148, 5.844, 9.442], [1.993, 8.897, 7.185], [6.089, 3.212, 7.106], [4.901, 7.708, 11.894], [8.752, 9.887, 7.45], [2.376, 6.126, 6.62], [6.188, 8.374, 7.94], [5.011, 3.895, 6.102], [3.792, 1.767, 10.002], [2.045, 4.916, 11.977], [3.714, 0.988, 11.39], [9.232, 0.253, 6.151], [8.169, 6.042, 11.051], [1.243, 7.345, 13.446], [0.744, 7.982, 7.712], [3.233, 3.182, 7.921], [9.786, 8.64, 7.623], [1.027, 7.425, 9.236], [7.53, 5.58, 7.944], [8.826, 3.444, 6.729], [0.48, 1.343, 7.768], [0.002, 1.269, 6.209], [3.533, 9.895, 5.359], [2.672, 5.542, 10.603], [3.462, 3.5, 6.321], [7.404, 2.807, 6.258], [4.726, 8.61, 7.322], [8.807, 0.345, 8.77], [3.287, 2.171, 5.415], [5.02, 6.246, 14.007], [3.953, 1.818, 8.47], [0.245, 1.368, 13.011], [2.821, 0.724, 5.962], [1.443, 3.44, 11.628], [9.991, 2.781, 5.802], [4.317, 2.098, 12.374], [9.069, 2.975, 8.271], [3.995, 5.047, 14.512], [6.768, 6.92, 7.522], [9.789, 1.638, 8.828], [0.836, 6.633, 6.782], [7.206, 0.389, 15.361], [7.237, 9.408, 7.276], [4.522, 10.11, 11.147], [10.38, 1.788, 10.333], [8.607, 7.504, 11.532], [3.229, 7.18, 5.708], [1.272, 0.677, 5.448], [6.698, 5.815, 11.837], [8.073, 3.61, 13.967], [5.985, 8.535, 9.556], [1.024, 5.422, 19.523], [9.002, 5.394, 19.851], [2.79, 2.045, 15.401], [10.044, 5.354, 23.444], [1.986, 5.36, 23.483], [7.554, 3.611, 21.675], [2.003, 2.09, 17.204], [0.838, 0.104, 23.064], [6.034, 9.172, 19.22], [10.081, 3.603, 21.486], [1.988, 8.853, 23.483], [3.617, 8.85, 19.865], [4.788, 5.366, 23.425], [10.232, 0.126, 19.455], [3.419, 8.858, 21.949], [10.439, 3.694, 19.321], [2.49, 5.346, 17.816], [6.444, 7.063, 17.925], [4.79, 1.865, 23.427], [0.817, 9.079, 18.741], [10.08, 7.105, 21.487], [4.829, 7.11, 21.466], [8.852, 1.777, 19.871], [6.105, 5.288, 19.666], [8.672, 5.361, 21.971], [0.964, 6.858, 17.425], [8.671, 1.861, 21.971], [0.839, 7.106, 23.066], [7.557, 7.113, 21.676], [6.079, 0.114, 23.058], [4.788, 8.863, 23.423], [2.505, 8.817, 17.165], [0.84, 3.605, 23.066], [2.3, 0.106, 21.665], [4.828, 3.609, 21.47], [3.67, 1.904, 19.922], [2.627, 8.193, 13.389], [3.654, 5.305, 19.666], [6.081, 3.612, 23.058], [8.89, 3.595, 18.062], [8.06, 5.333, 16.266], [7.228, 5.363, 23.488], [0.836, 1.762, 19.023], [2.303, 3.609, 21.668], [10.044, 8.862, 23.443], [7.577, 8.742, 18.093], [3.075, 0.223, 17.82], [1.99, 1.855, 23.483], [6.926, 9.837, 16.54], [6.081, 7.113, 23.055], [3.506, 3.448, 17.824], [0.18, 1.548, 16.131], [4.929, 7.135, 19.332], [7.608, 5.366, 18.33], [1.322, 9.595, 15.67], [3.42, 1.858, 21.951], [7.231, 1.865, 23.493], [7.553, 0.115, 21.677], [4.893, 3.55, 19.276], [7.228, 8.864, 23.489], [3.419, 5.36, 21.951], [4.506, 0.134, 19.362], [2.3, 7.108, 21.664], [8.671, 8.864, 21.969], [8.908, 8.859, 19.819], [4.005, 8.823, 15.934], [3.508, 7.161, 17.937], [4.827, 0.111, 21.47], [10.048, 1.855, 23.439], [10.079, 0.102, 21.484], [10.451, 7.153, 19.303], [7.733, 1.96, 18.152], [8.93, 0.122, 17.858], [5.042, 3.766, 14.74], [9.757, 2.284, 14.526], [6.905, 3.907, 15.596], [6.405, 3.706, 17.691], [8.641, 0.217, 14.588], [1.593, 10.091, 13.6], [9.148, 8.307, 15.616], [4.358, 1.768, 14.295], [4.512, 8.857, 14.137], [5.905, 0.422, 14.43], [8.969, 7.077, 17.946], [6.658, 8.075, 13.607], [8.697, 8.172, 13.38], [1.011, 3.882, 17.502], [7.424, 1.894, 16.052], [6.009, 1.581, 19.024], [9.826, 6.521, 15.983], [0.209, 8.612, 13.149], [9.971, 10.111, 16.098], [0.97, 6.724, 14.883]]}, "run_times": ["melt and quench of 2 cells with the learned potential PET-MAD, 64 runs (165 atoms): 1,986 to 4,777 s each on 4 vCPUs (AMD EPYC, Intel Xeon).", "r²SCAN relaxation, 128 runs (165 atoms): 116 to 967 s each on 16 vCPUs (AMD EPYC, Intel Xeon).", "HSE06 single point, 4 runs (165 atoms): 430 to 681 s each on 16 vCPUs (AMD EPYC)."]}